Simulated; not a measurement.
{"formula": "CoGe", "space_group": "C2/m", "property": "plasma frequency and Fermi velocity", "method": {"name": "r²SCAN", "program": "The DFT code and BoltzTraP2 26.3.1", "known_error": "In our tests on 28 metals, its plasma frequencies missed the measured ones by 13% in the median and were mostly too high, most of all in the magnets Fe and FeSn, at 1.7 and 2.6 times the measured."}, "notes": ["BoltzTraP2 interpolated the bands from 557 irreducible k-points. The sums over the Fermi surface are at 300 K, without spin–orbit coupling. The plasma frequency is Drude's, unscreened. All electrons are taken to have one mean free path λ, which isn't calculated. Correlations that make electrons heavier are left out.", "The remaining notes are on the crystal's structure and ground state.", "r²SCAN puts the magnetic metals Cr, Fe and Co too low in energy beside many of their compounds, so one that has been made can seem unstable, most of all where that element is among its competing phases."], "caution": "The crystal's structure or ground state is in some doubt; see the notes after the results.", "structure": {"cell": {"a": 11.621, "b": 3.712, "c": 4.874, "beta": 99.38}, "sites": [["Co", "2a", 0, 0, 0], ["Co", "2c", 0, 0, 0.5], ["Co", "4i", 0.1954, 0, 0.3252], ["Ge", "4i", 0.1837, 0, 0.818], ["Ge", "4i", 0.4307, 0, 0.7194]], "relaxed_in": "r²SCAN", "starting_structure": "a calculated one from the Materials Project"}, "values": {"plasma_frequency_eV": 4.42, "rms_fermi_velocity_1e5_m_per_s": 4.51, "resistivity_times_mean_free_path_1e-16_ohm_m2": 12.1, "lowest_plasma_frequency_eV": 2.39, "highest_plasma_frequency_eV": 6.53, "resistivity_times_mean_free_path_along_best_axis_1e-16_ohm_m2": 6.06, "resistivity_times_mean_free_path_along_worst_axis_1e-16_ohm_m2": 33.9}, "ground_state": {"method": "r²SCAN", "program": "dft", "energy_above_hull_meV_per_atom": 58, "magnetic_order": "none"}, "notes_on_the_results": {"notes": ["The plasma frequency is 6.53 eV along b, 3.19 at 2° from c and 2.39 at 2° from the normal to the bc plane, with a root mean square of 4.42.", "The resistivity times λ is 6.06 × 10⁻¹⁶ Ω m² along b, 18.6 at 3° from the normal to the ab plane and 33.9 at 3° from a, with a harmonic mean of 12.1.", "The remaining notes are on the crystal's structure and ground state.", "The crystal lies 58 meV per atom above another structure of this formula, one built by analogy with a form of NiGe, in space group Pnma."]}, "run_times": {"this_property": ["r²SCAN single point with band energies, 3 runs (8 atoms, 480 k-points): from 12 s (bands at 213 k-points) to 16 s (bands at 320 k-points) on 16 vCPUs (AMD EPYC), summing to 41 s.", "BoltzTraP2, band interpolation and Boltzmann transport, 2 runs (8 atoms, 6 bands): 4 s (213 irreducible k-points) and 4 s (557 irreducible k-points) on 4 vCPUs (AMD EPYC).", "Together these used 11 vCPU-minutes."]}}